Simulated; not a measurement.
{"formula": "In3PaBr7", "space_group": "Cm", "property": "band gap", "method": {"name": "HSE06, without phonons or spin–orbit coupling", "program": "dft", "known_error": "We have no test on such magnets, and in our tests on four magnetic dioxides of actinides HSE06 missed the measured gap by 0.3 eV on average."}, "notes": ["Spin–orbit coupling, which is left out, splits a partly filled f shell, and may change this gap markedly.", "The remaining notes are on the crystal's structure and ground state.", "Few compounds of Pa have been made, so a missing competing phase is likelier than usual.", "A partly filled 5f shell has several states in r²SCAN, and a calculation can end in one that is up to 0.1 eV per atom above the lowest, with another gap and another ranking of the magnetic orders.", "r²SCAN puts the filled 5f levels of protactinium too high and the empty ones too low, so the real gap may be much wider than r²SCAN's, as it was by 1.5 to 2 eV in our tests of three dioxides.", "r²SCAN+rVV10 can choose the wrong magnetic order, or give one to a crystal that really has none."], "caution": "The crystal's structure or ground state is in some doubt; see the notes after the results.", "structure": {"cell": {"a": 11.278, "b": 9.477, "c": 9.207, "beta": 128.93}, "sites": [["In", "2a", 0, 0, 0], ["In", "4b", 0.0089, 0.3071, 0.3906], ["Pa", "2a", 0.4235, 0, 0.8329], ["Br", "2a", 0.0973, 0, 0.4582], ["Br", "2a", 0.2534, 0, -0.0435], ["Br", "2a", 0.6451, 0, 0.7848], ["Br", "4b", 0.1225, 0.3156, 0.1483], ["Br", "4b", 0.3636, 0.2777, 0.6638]], "relaxed_in": "r²SCAN+rVV10", "starting_structure": "a calculated one from the Alexandria database"}, "values": {"band_gap_eV": 2.88, "gap_type": "direct", "valence_top_at": "Γ", "conduction_bottom_at": "Γ", "least_direct_gap_eV": 2.88, "band_gap_with_spin_orbit_eV": null}, "ground_state": {"method": "r²SCAN+rVV10", "program": "dft", "energy_above_hull_meV_per_atom": 43, "band_gap_eV": 1.02, "band_gap_with_spin_orbit_eV": 0.8, "magnetic_order": "ferromagnetic", "kind_of_order_is_decided_in_this_method": false}, "notes_on_the_results": {"notes": ["Both edges belong to the majority spin.", "HSE06 with spin–orbit coupling isn't set up here for magnets. The change that the coupling makes in r²SCAN+rVV10 would leave a gap of 2.66 eV, but what it does to this partly filled shell there needn't hold in HSE06.", "The remaining notes are on the crystal's structure and ground state.", "The ground state's moments on protactinium are the spins alone, without the orbital moments that spin–orbit coupling brings. The real moments on protactinium, and their order, may be quite different, or they may vanish.", "The magnetic order is undecided, since the lowest states are too close to rank with confidence. The spins lie 7.4 Å or more apart and hardly couple, so they would be paramagnetic at all but the lowest temperatures."]}, "run_times": {"this_property": ["HSE06 single point with band energies, 2 runs (11 atoms, 3×3×3 k-mesh, bands at 6 k-points, spin-polarised): 7.2 to 7.3 min each on 16 vCPUs (Intel Xeon).", "PBEsol+U single point, 2 runs (11 atoms, 9 k-points, spin-polarised): 16 to 34 s each on 4 vCPUs (Intel Xeon).", "PBEsol+U search for the lowest filling of the orbitals (11 atoms, 9 k-points, spin-polarised, light settings): 43 s on 4 vCPUs (Intel Xeon).", "Together these used 4.0 vCPU-hours."]}}